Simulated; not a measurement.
{"property": "hyperfine couplings of a paramagnetic defect, as ESR and ENDOR would see them", "host": "4H-SiC", "formula": "SiC", "defect": "Mg on a site of Si next to N on a site of C", "symbol": "Mg_Si–N_C", "charge": 1, "spin_S": "1", "lies_on": "the hexagonal site of C and the quasi-cubic site of Si", "method": "Every coupling is calculated by DFT, and not measured, in the plane-wave PAW program VASP 6.6.1 (a patched build), with the tensors as in Szász, Hornos, Marsman and Gali (Phys. Rev. B 88, 075202). Each is under its method's name: the screened hybrid HSE06; DD-PBE0, an unscreened hybrid with a share of 1/ε∞ = 0.151 of exact exchange (with ε∞ from r²SCAN in our DFT code); the meta-GGA r²SCAN; or the GGA PBEsol. With less exact exchange a trapped carrier tends to spread further. The cell has 160 sites, on r²SCAN's lattice from our DFT code, with the Γ point alone, a cutoff of 405 eV and the PAW files C, Mg_pv, N and Si_GW. The starting structure and the spin came from an earlier search over sites, shapes and spins, in r²SCAN and HSE06 in our DFT code. HSE06 relaxed it at that spin, aiming at forces under 0.05 eV/Å. Each method was then made self-consistent at that one structure and spin, from HSE06's orbitals. To show the one k-point's error, which is probably smaller in the hybrids, PBEsol was also run on a 2×2×2 Monkhorst–Pack mesh. The contact term includes VASP's perturbative term for the core's polarisation at C and N, which VASP finds with a GGA's potential in every method. It leaves out the frozen core's polarisation at Mg and Si. The calculation is scalar-relativistic, with no spin–orbit coupling, and so has no g shift and no orbital term. It has no vibrations either. Nuclear spins, moments and abundances are from EasySpin's table, after Stone (IAEA INDC(NDS)-0658 and 0650).", "lab_check": "For nuclei other than transition-metal guests' own, the method passed its check against 73 measured couplings of 45 centres: HSE06's median error in a coupling's size was 7%, with 65 within 30%. DD-PBE0's was 7%, r²SCAN's 10% and PBEsol's 19%. HSE06's median error in 16 measured quadrupole couplings' sizes was 8%, and 58 of 71 centres had the point group of their source's model. Signs weren't checked, and many of the measured values were read from abstracts or from others' tables. Another 8 measured centres have no finished calculation.", "known_error": "In tests in HSE06 on a few centres, the largest coupling of the atom with the most spin changed by up to 7% in a cell twice as large (5 centres, in SiC, AlN, Si₃N₄ and HfO₂), by up to 3% with a higher cutoff and finer grids (9 centres), and by under 1% when relaxed further (10). In the first two of those tests, weaker couplings changed by up to 11% and 6%. All of those were at the Γ point. For five more centres in smaller cells of InGaZnO₄, In₂O₃ and ZnO, three of them at a mean-value point, the higher cutoff and finer grids changed none by over 4%. In narrower gaps the spin reaches further, and the errors are larger: for Se⁺ in Si, in PBEsol, 512 sites on a mesh changed the nearest Si's coupling by about 20%, and a weaker one by over a factor of two. Each PAW file was tested on a few small radicals or free ions, against all-electron X2C in PySCF in the same functional, with the coupling's operator by our own code. Each isotope below has VASP's error in a for the worst test with s-like spin, and for the worst with pure p or d spin, whose a comes from polarisation alone, where there was such a test. Those errors are percentages of the all-electron HSE06 value, and a positive one lies on the side away from zero. With p or d spin, much of r²SCAN's and PBEsol's difference from HSE06 in a is this error in the core's treatment, so b and the atoms' spins compare the functionals more fairly. The field gradients weren't tested in that way. Quadrupole couplings of B, Zn, Ga, Ge and In may be somewhat off. Searching 61 defects again, with three times the random moves, found a lower state at 7 of their 183 stable charges (4%).", "definitions": "Couplings are for H = S·A·I, with the state's whole spin S, and include the sign of the isotope's magnetic moment. The isotropic part a is the contact term. The axial part b is half of the dipolar principal value of largest size, so an axial tensor has a + 2b along its axis and a − b across it. At g = 2, 28.0 MHz splits a line by 1 mT. Vzz is the electric field gradient's principal value of largest size, and η is |Vxx − Vyy|/|Vzz|. In the methods other than HSE06, b and Vzz are from the principal values whose axes lie nearest to HSE06's. An atom's spin is the net spin, in electrons, of all the space that is nearer to it than to any other atom, so a vacancy's is shared among its neighbours. The parts by angular momentum are those within its PAW sphere, which misses much of a diffuse orbital and can take in some of a neighbour's. Places are in Å from the defect's middle. They and the axes are in the Cartesian frame of the primitive cell below. A small v is a vacancy.", "structure_in_HSE06": {"in_words": "One Mg lies on a 4-fold site of Si, with 1 N at 2.04 Å and 3 C at 2.13 to 2.14 Å. One N lies on a 4-fold site of C, with 3 Si at 1.83 Å and 1 Mg at 2.04 Å. Those two atoms are 2.04 Å apart.", "atoms_as_element_x_y_z_spin": ["Mg 0.84 -0.48 0.32 0.10", "N -0.84 0.48 -0.32 0.00", "Si -2.23 -0.49 0.37 0.00", "Si -0.68 2.17 0.37 0.00", "Si -0.69 0.40 -2.14 0.00", "C 2.64 0.48 -0.29 0.45", "C 0.91 -2.52 -0.30 0.45", "C 0.91 -0.52 2.46 0.35"]}, "spin_on_all_atoms_by_element": {"HSE06": {"C": 1.83, "Mg": 0.1, "N": 0.01, "Si": 0.07}, "DD-PBE0": {"C": 1.81, "Mg": 0.1, "N": 0.01, "Si": 0.09}, "r²SCAN": {"C": 1.84, "Mg": 0.09, "N": 0.01, "Si": 0.06}, "PBEsol": {"C": 1.76, "Mg": 0.08, "N": 0.01, "Si": 0.15}, "PBEsol on the mesh": {"C": 1.75, "Mg": 0.09, "N": 0.01, "Si": 0.15}}, "isotopes": {"²⁵Mg": {"I": "5/2", "γ/2π_MHz/T": -2.608, "Q_barn": 0.199, "natural_abundance_percent": 10.0, "tests_on_radicals": {"with s-like spin": {"all_electron_a_in_HSE06_MHz": -177, "VASP's_error_percent": {"HSE06": 0, "r²SCAN": -6, "PBEsol": 0}}, "VASP's_error_in_b_in_HSE06_percent": 1}}, "¹⁴N": {"I": "1", "γ/2π_MHz/T": 3.078, "Q_barn": 0.02044, "natural_abundance_percent": 99.632, "tests_on_radicals": {"with s-like spin": {"all_electron_a_in_HSE06_MHz": 127, "VASP's_error_percent": {"HSE06": 2, "r²SCAN": 13, "PBEsol": 5}}, "with pure p spin": {"all_electron_a_in_HSE06_MHz": 26.2, "VASP's_error_percent": {"HSE06": 6, "r²SCAN": 67, "PBEsol": 22}}, "VASP's_error_in_b_in_HSE06_percent": 3}}, "¹³C": {"I": "1/2", "γ/2π_MHz/T": 10.708, "natural_abundance_percent": 1.07, "tests_on_radicals": {"with s-like spin": {"all_electron_a_in_HSE06_MHz": 288, "VASP's_error_percent": {"HSE06": 1, "r²SCAN": 9, "PBEsol": 5}}, "with pure p spin": {"all_electron_a_in_HSE06_MHz": 83.2, "VASP's_error_percent": {"HSE06": 5, "r²SCAN": 40, "PBEsol": 19}}, "VASP's_error_in_b_in_HSE06_percent": 3}}, "²⁹Si": {"I": "1/2", "γ/2π_MHz/T": -8.465, "natural_abundance_percent": 4.6832, "tests_on_radicals": {"with s-like spin": {"all_electron_a_in_HSE06_MHz": -416, "VASP's_error_percent": {"HSE06": 1, "r²SCAN": -5, "PBEsol": 2}}, "with pure p spin": {"all_electron_a_in_HSE06_MHz": -145, "VASP's_error_percent": {"HSE06": 3, "r²SCAN": -15, "PBEsol": 8}}, "VASP's_error_in_b_in_HSE06_percent": -1}}}, "about_the_shells": "No symmetry was imposed on the runs. The approximate point group has those of the crystal's operations that keep the nearby atoms within 0.07 Å (0.2 Å in a flexible network, if its bonds match), and the main spins and their couplings within 15%, in HSE06 or on a mesh if one was run. Spins and tensors are averaged over it, since the supercell and its k-point often have less symmetry than the defect. Where they split like nuclei by more than that, the group found is too low. A shell is the nuclei of one element that lie about as far from the defect's middle and whose principal values match within about 5% of the largest, by symmetry or by chance. Its values are their mean, and its place, neighbours and axis are those of one of them. Only the defect's own atoms, those with the most spin and the most strongly coupled are given, and none that lies nearly as close to the defect's image in the next cell. The values are for one frozen structure, whose spin can be gathered on fewer atoms than ESR finds. A real centre that hops or tunnels between like distortions shows their average, and one on another of the host's sites may differ.", "approximate_point_group": "Cs", "shells": [{"nucleus": "²⁵Mg", "count": 1, "role": "the defect's own", "place_Å": "0.84 -0.48 0.32", "from_the_nearest_atom_with_the_most_spin_Å": 2.13, "neighbours": "1 N at 2.04 Å and 3 C at 2.13 to 2.14 Å", "spin_on_each_atom": {"HSE06": 0.098, "DD-PBE0": 0.095, "r²SCAN": 0.091, "PBEsol": 0.08, "PBEsol on the mesh": 0.093}, "spin_in_its_sphere_in_HSE06": {"s": -0.009, "p": 0.037, "d": 0.014}, "isotropic_a_MHz": {"HSE06": 11.5, "DD-PBE0": 8.65, "r²SCAN": 6.03, "PBEsol": 2.93, "PBEsol on the mesh": 3.33}, "axial_b_MHz": {"HSE06": 1.8, "DD-PBE0": 1.63, "r²SCAN": 1.52, "PBEsol": 1.21, "PBEsol on the mesh": 1.41}, "principal_values_in_HSE06_MHz": [15.1, 9.93, 9.42], "axis_of_b_in_HSE06": "0.78 -0.45 0.44", "quadrupole_coupling_eQVzz/h_MHz": {"HSE06": -9.25, "DD-PBE0": -8.18, "r²SCAN": -7.32, "PBEsol": -5.27, "PBEsol on the mesh": -6.49}, "η_in_HSE06": 0.13}, {"nucleus": "¹⁴N", "count": 1, "role": "the defect's own", "place_Å": "-0.84 0.48 -0.32", "from_the_nearest_atom_with_the_most_spin_Å": 3.48, "neighbours": "3 Si at 1.83 Å and 1 Mg at 2.04 Å", "spin_on_each_atom": {"HSE06": 0.005, "DD-PBE0": 0.006, "r²SCAN": 0.007, "PBEsol": 0.009, "PBEsol on the mesh": 0.005}, "spin_in_its_sphere_in_HSE06": {"p": 0.004}, "isotropic_a_MHz": {"HSE06": -0.56, "DD-PBE0": -0.36, "r²SCAN": -0.09, "PBEsol": -0.03, "PBEsol on the mesh": -0.28}, "core's_part_of_a_in_HSE06_MHz": -0.15, "axial_b_MHz": {"HSE06": -0.14, "DD-PBE0": -0.14, "r²SCAN": -0.14, "PBEsol": -0.15, "PBEsol on the mesh": -0.07}, "principal_values_in_HSE06_MHz": [-0.83, -0.44, -0.41], "axis_of_b_in_HSE06": "0.51 -0.29 0.81", "quadrupole_coupling_eQVzz/h_MHz": {"HSE06": -2.19, "DD-PBE0": -2.19, "r²SCAN": -2.22, "PBEsol": -2.13, "PBEsol on the mesh": -2.03}, "η_in_HSE06": 0.07}, {"nucleus": "¹³C", "count": 2, "role": "the one with the most spin in HSE06", "place_Å": "0.91 -2.52 -0.30", "neighbours": "3 Si at 1.85 to 1.87 Å and 1 Mg at 2.13 Å", "spin_on_each_atom": {"HSE06": 0.448, "DD-PBE0": 0.41, "r²SCAN": 0.4, "PBEsol": 0.312, "PBEsol on the mesh": 0.342}, "spin_in_its_sphere_in_HSE06": {"s": 0.013, "p": 0.242}, "isotropic_a_MHz": {"HSE06": 18.5, "DD-PBE0": 15.0, "r²SCAN": 28.4, "PBEsol": 10.1, "PBEsol on the mesh": 11.5}, "core's_part_of_a_in_HSE06_MHz": -24.9, "axial_b_MHz": {"HSE06": 21.2, "DD-PBE0": 19.4, "r²SCAN": 19.2, "PBEsol": 14.0, "PBEsol on the mesh": 15.7}, "principal_values_in_HSE06_MHz": [60.9, -3.21, -2.1], "axis_of_b_in_HSE06": "0.05 0.93 0.35"}, {"nucleus": "¹³C", "count": 1, "place_Å": "0.91 -0.52 2.46", "from_the_nearest_atom_with_the_most_spin_Å": 3.4, "neighbours": "3 Si at 1.85 to 1.86 Å and 1 Mg at 2.14 Å", "spin_on_each_atom": {"HSE06": 0.352, "DD-PBE0": 0.327, "r²SCAN": 0.308, "PBEsol": 0.25, "PBEsol on the mesh": 0.296}, "spin_in_its_sphere_in_HSE06": {"s": 0.012, "p": 0.192}, "isotropic_a_MHz": {"HSE06": 19.4, "DD-PBE0": 15.5, "r²SCAN": 24.2, "PBEsol": 10.3, "PBEsol on the mesh": 13.7}, "core's_part_of_a_in_HSE06_MHz": -19.6, "axial_b_MHz": {"HSE06": 16.6, "DD-PBE0": 15.3, "r²SCAN": 14.6, "PBEsol": 11.1, "PBEsol on the mesh": 13.4}, "principal_values_in_HSE06_MHz": [52.6, 3.47, 2.18], "axis_of_b_in_HSE06": "-0.08 0.05 1.00"}, {"nucleus": "²⁹Si", "count": 2, "place_Å": "2.47 -3.21 0.41", "from_the_nearest_atom_with_the_most_spin_Å": 1.85, "neighbours": "4 C at 1.85 to 1.88 Å", "spin_on_each_atom": {"HSE06": -0.002, "DD-PBE0": 0.001, "r²SCAN": -0.002, "PBEsol": 0.005, "PBEsol on the mesh": 0.005}, "spin_in_its_sphere_in_HSE06": {"s": -0.003, "p": -0.006, "d": 0.007}, "isotropic_a_MHz": {"HSE06": 13.6, "DD-PBE0": 12.0, "r²SCAN": 12.6, "PBEsol": 8.28, "PBEsol on the mesh": 8.16}, "axial_b_MHz": {"HSE06": 0.22, "DD-PBE0": 0.23, "r²SCAN": 0.31, "PBEsol": 0.23, "PBEsol on the mesh": 0.22}, "principal_values_in_HSE06_MHz": [14.1, 13.5, 13.4], "axis_of_b_in_HSE06": "0.70 0.33 0.63"}, {"nucleus": "²⁹Si", "count": 2, "place_Å": "-0.67 -3.21 0.41", "from_the_nearest_atom_with_the_most_spin_Å": 1.85, "neighbours": "4 C at 1.85 to 1.88 Å", "spin_on_each_atom": {"HSE06": 0.004, "DD-PBE0": 0.005, "r²SCAN": 0.003, "PBEsol": 0.009, "PBEsol on the mesh": 0.009}, "spin_in_its_sphere_in_HSE06": {"s": -0.003, "p": -0.004, "d": 0.009}, "isotropic_a_MHz": {"HSE06": 12.2, "DD-PBE0": 10.7, "r²SCAN": 11.1, "PBEsol": 6.96, "PBEsol on the mesh": 6.79}, "axial_b_MHz": {"HSE06": -0.53, "DD-PBE0": -0.54, "r²SCAN": -0.52, "PBEsol": -0.46, "PBEsol on the mesh": -0.54}, "principal_values_in_HSE06_MHz": [13.0, 12.5, 11.2], "axis_of_b_in_HSE06": "0.77 0.56 -0.29"}, {"nucleus": "²⁹Si", "count": 2, "place_Å": "0.90 -2.32 -2.15", "from_the_nearest_atom_with_the_most_spin_Å": 1.87, "neighbours": "4 C at 1.87 to 1.90 Å", "spin_on_each_atom": {"HSE06": 0.008, "DD-PBE0": 0.009, "r²SCAN": 0.006, "PBEsol": 0.012, "PBEsol on the mesh": 0.012}, "spin_in_its_sphere_in_HSE06": {"s": -0.003, "p": -0.003, "d": 0.009}, "isotropic_a_MHz": {"HSE06": 11.7, "DD-PBE0": 10.4, "r²SCAN": 10.9, "PBEsol": 6.79, "PBEsol on the mesh": 6.56}, "axial_b_MHz": {"HSE06": -0.75, "DD-PBE0": -0.73, "r²SCAN": -0.67, "PBEsol": -0.59, "PBEsol on the mesh": -0.6}, "principal_values_in_HSE06_MHz": [12.5, 12.3, 10.2], "axis_of_b_in_HSE06": "0.03 -0.05 1.00"}, {"nucleus": "¹³C", "count": 2, "place_Å": "-0.65 -4.97 -0.23", "from_the_nearest_atom_with_the_most_spin_Å": 2.9, "neighbours": "4 Si at 1.88 to 1.90 Å", "spin_on_each_atom": {"HSE06": 0.056, "DD-PBE0": 0.058, "r²SCAN": 0.06, "PBEsol": 0.058, "PBEsol on the mesh": 0.056}, "spin_in_its_sphere_in_HSE06": {"s": 0.003, "p": 0.034}, "isotropic_a_MHz": {"HSE06": 4.98, "DD-PBE0": 4.3, "r²SCAN": 6.58, "PBEsol": 3.4, "PBEsol on the mesh": 4.71}, "core's_part_of_a_in_HSE06_MHz": -3.42, "axial_b_MHz": {"HSE06": 3.07, "DD-PBE0": 3.12, "r²SCAN": 3.21, "PBEsol": 2.85, "PBEsol on the mesh": 2.81}, "principal_values_in_HSE06_MHz": [11.1, 2.0, 1.81], "axis_of_b_in_HSE06": "0.37 0.91 0.16"}], "zero_field_splitting": {"about": "It's for H = D(Sz² − S(S+1)/3) + E(Sx² − Sy²), and has only the electrons' magnetic dipole interaction, in one spin-polarised determinant. That leaves out spin–orbit coupling, which matters beside heavier atoms, or where two spins share one atom or a diatomic. It isn't corrected for spin contamination, which can change it by tens of per cent. A D or an E under about 150 MHz can be wholly the supercell's, and where E is near D/3, D's sign means little. Unless symmetry makes it zero, a small E beside a large D is rough, and is given only as a bound. It missed its check against 8 measured centres in diamond, SiC and h-BN: HSE06's median error in D's size was 42%, with 6 too large, and PBEsol's was 23%.", "D_MHz": {"HSE06": 1522, "DD-PBE0": 1370, "r²SCAN": 1409, "PBEsol": 1066}, "axis_in_HSE06": "0.79 -0.46 0.41"}, "agreement_between_methods": {"about": "Each is against HSE06. The overlap is 1 − Σ|s − s′|/Σ(|s| + |s′|) over all atoms, and is 1 where their spins are the same. The counts and the mean are over the shells above that have a principal value of 5 MHz or more in HSE06, and the mean is of the changes' sizes, in the principal value whose axis lies nearest to that of HSE06's largest.", "DD-PBE0": {"overlap_of_the_atoms'_spins": 0.95, "shells_with_the_same_sign_of_a": "7 of 7", "same_strongest_shell": true, "mean_change_in_the_largest_principal_value_percent": 12}, "r²SCAN": {"overlap_of_the_atoms'_spins": 0.92, "shells_with_the_same_sign_of_a": "7 of 7", "same_strongest_shell": true, "mean_change_in_the_largest_principal_value_percent": 13}, "PBEsol": {"overlap_of_the_atoms'_spins": 0.8, "shells_with_the_same_sign_of_a": "7 of 7", "same_strongest_shell": true, "mean_change_in_the_largest_principal_value_percent": 40}}, "host_crystal": {"space_group": "P6_3mc", "primitive_cell_Å": ["3.0779 0.0000 0.0000", "-1.5390 2.6655 0.0000", "0.0000 0.0000 10.0772"], "supercell_matrix": [[0, 4, 0], [2, -1, -1], [-5, -2, 0]], "nearest_image_Å": 12.3}, "run_times": ["a rough start in PBEsol or PBEsol+U, an HSE06 relaxation, and the couplings in HSE06 and then in the three other methods, and in PBEsol on a mesh, in VASP (160 atoms): 4,355 s on 16 vCPUs (AMD EPYC)."]}